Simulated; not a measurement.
{"series": "added H, on bare diamond(100), with symmetric dimers (2×1)", "what_changes": "the coverage", "about": "These values are gathered from the members' own records, and the series may have further members that aren't given here. A pair of members is compared in the methods that have both. The methods disagree on it if two put it in opposite orders, each by more than any stated margin, and it's otherwise too close to tell if one is within that margin. Signs are counted likewise. A percentage is null where the mean size is within the margin. Agreement between methods doesn't show that they're right.", "quantities": [{"quantity": "the mean energy of 1/2 H₂(g) → H(surface), in eV", "methods_and_checks": ["r²SCAN+rVV10, on the lowest structures that a search on learned potentials and DFT's relaxations found. A mean or a change counts from the starting surface. RPBE, rev-vdW-DF2 and HSE06 are single points on the r²SCAN+rVV10 structures and lattice, and of those only rev-vdW-DF2 has dispersion. The cell keeps the untreated lattice, so a modified layer can be strained. Energies have no zero-point, thermal or spin–orbit terms, and none is a barrier. Against measurements, r²SCAN+rVV10 overbound atoms on metals by a mean 12% of their bonds (28% for halogens), where RPBE erred by 5%, and its shifts of levels were off by 38%. Both missed our marks. No binding energy was checked on a semiconductor."], "members": [{"member": "2.0 per nm², or 1/8 for each (1×1) cell of the unreconstructed face", "note": "The added atoms lie on the surface, and break none of its back bonds.", "r²SCAN+rVV10": -2.08, "RPBE": -1.88, "rev-vdW-DF2": -1.96, "HSE06": -2.13}, {"member": "4.0 per nm², or 1/4 for each (1×1) cell of the unreconstructed face", "note": "The added atoms lie on the surface, and break none of its back bonds.", "r²SCAN+rVV10": -2.08, "RPBE": -1.87, "rev-vdW-DF2": -1.96, "HSE06": -2.13}, {"member": "7.9 per nm², or 1/2 for each (1×1) cell of the unreconstructed face", "note": "The added atoms lie on the surface, and break none of its back bonds.", "r²SCAN+rVV10": -2.06, "RPBE": -1.86, "rev-vdW-DF2": -1.94, "HSE06": -2.11}, {"member": "11.9 per nm², or 3/4 for each (1×1) cell of the unreconstructed face", "note": "The added atoms lie on the surface, and break none of its back bonds.", "r²SCAN+rVV10": -2.03, "RPBE": -1.81, "rev-vdW-DF2": -1.9, "HSE06": -2.07}, {"member": "15.8 per nm², or 1 for each (1×1) cell of the unreconstructed face", "note": "The added atoms lie on the surface, and break none of its back bonds.", "r²SCAN+rVV10": -2.01, "RPBE": -1.79, "rev-vdW-DF2": -1.88, "HSE06": -2.04}, {"member": "19.8 per nm², or 5/4 for each (1×1) cell of the unreconstructed face", "note": "Back bonds broken in the cell: 2. Added atoms that lie beneath a neighbour: 0.", "r²SCAN+rVV10": -1.58, "RPBE": -1.35, "rev-vdW-DF2": -1.46, "HSE06": -1.6}, {"member": "23.7 per nm², or 3/2 for each (1×1) cell of the unreconstructed face", "note": "Back bonds broken in the cell: 6. Added atoms that lie beneath a neighbour: 0. Atoms other than H, N, O, S and halogens that lie over 1.2 Å from the starting places that they best match: 2 C (up to 3.3 Å; 2 lifted by over 1.5 Å, and at most 1.5). New bonds among the surface's own atoms: 2 C–C.", "r²SCAN+rVV10": -1.35, "RPBE": -1.15, "rev-vdW-DF2": -1.24, "HSE06": -1.36}], "agreement": {"margin": 0.03, "all methods": {"on_each_member's_sign": {"agree": 7, "disagree": 0}, "on_each_pair's_order": {"agree": 16, "disagree": 0, "too_close_to_tell": 5}}, "RPBE against r²SCAN+rVV10": {"on_each_member's_sign": {"agree": 7, "disagree": 0}, "on_each_pair's_order": {"agree": 16, "disagree": 0, "too_close_to_tell": 5}, "mean_difference": 0.211, "mean_absolute_difference_as_percent_of_the_mean_size": 11.2, "mean_absolute_difference_in_changes_between_members_as_percent_of_their_mean_size": 4.6}, "rev-vdW-DF2 against r²SCAN+rVV10": {"on_each_member's_sign": {"agree": 7, "disagree": 0}, "on_each_pair's_order": {"agree": 16, "disagree": 0, "too_close_to_tell": 5}, "mean_difference": 0.121, "mean_absolute_difference_as_percent_of_the_mean_size": 6.4, "mean_absolute_difference_in_changes_between_members_as_percent_of_their_mean_size": 2.5}, "HSE06 against r²SCAN+rVV10": {"on_each_member's_sign": {"agree": 7, "disagree": 0}, "on_each_pair's_order": {"agree": 16, "disagree": 0, "too_close_to_tell": 5}, "mean_difference": -0.0357, "mean_absolute_difference_as_percent_of_the_mean_size": 1.9, "mean_absolute_difference_in_changes_between_members_as_percent_of_their_mean_size": 6.2}}}, {"quantity": "the rise of the vacuum level over the slab's inside, in eV", "methods_and_checks": [{"for": ["2.0 per nm², or 1/8 for each (1×1) cell of the unreconstructed face", "4.0 per nm², or 1/4 for each (1×1) cell of the unreconstructed face", "7.9 per nm², or 1/2 for each (1×1) cell of the unreconstructed face", "11.9 per nm², or 3/4 for each (1×1) cell of the unreconstructed face", "15.8 per nm², or 1 for each (1×1) cell of the unreconstructed face"], "about": "r²SCAN+rVV10, on the lowest structures that a search on learned potentials and DFT's relaxations found. A mean or a change counts from the starting surface. RPBE, rev-vdW-DF2 and HSE06 are single points on the r²SCAN+rVV10 structures and lattice, and of those only rev-vdW-DF2 has dispersion. The cell keeps the untreated lattice, so a modified layer can be strained. Energies have no zero-point, thermal or spin–orbit terms, and none is a barrier. Against measurements, r²SCAN+rVV10 overbound atoms on metals by a mean 12% of their bonds (28% for halogens), where RPBE erred by 5%, and its shifts of levels were off by 38%. Both missed our marks. No binding energy was checked on a semiconductor."}, {"for": ["19.8 per nm², or 5/4 for each (1×1) cell of the unreconstructed face", "23.7 per nm², or 3/2 for each (1×1) cell of the unreconstructed face"], "about": "r²SCAN+rVV10, on the lowest structures that a search on learned potentials and DFT's relaxations found. A mean or a change counts from the starting surface. RPBE, rev-vdW-DF2 and HSE06 are single points on the r²SCAN+rVV10 structures and lattice, and of those only rev-vdW-DF2 has dispersion. The cell keeps the untreated lattice, so a modified layer can be strained. Energies have no zero-point, thermal or spin–orbit terms, and none is a barrier. Against measurements, r²SCAN+rVV10 overbound atoms on metals by a mean 12% of their bonds (28% for halogens), where RPBE erred by 5%, and its shifts of levels were off by 38%. Both missed our marks. No binding energy was checked on a semiconductor. A rebuilt layer's shift of levels depends on the structure that its search ended in, which all the methods share. In 76 such layers a second search moved it by a mean 22% (0.24 eV) in r²SCAN+rVV10, and by up to 2 eV, with a change of sign. It moved 78 plain overlayers' shifts by a mean 4%, and seven of those by 0.05 to 0.5 eV."}], "members": [{"member": "2.0 per nm², or 1/8 for each (1×1) cell of the unreconstructed face", "r²SCAN+rVV10": -0.37, "RPBE": -0.38, "rev-vdW-DF2": -0.39, "HSE06": -0.39}, {"member": "4.0 per nm², or 1/4 for each (1×1) cell of the unreconstructed face", "r²SCAN+rVV10": -0.74, "RPBE": -0.76, "rev-vdW-DF2": -0.77, "HSE06": -0.77}, {"member": "7.9 per nm², or 1/2 for each (1×1) cell of the unreconstructed face", "r²SCAN+rVV10": -1.43, "RPBE": -1.47, "rev-vdW-DF2": -1.49, "HSE06": -1.5}, {"member": "11.9 per nm², or 3/4 for each (1×1) cell of the unreconstructed face", "r²SCAN+rVV10": -2.03, "RPBE": -2.04, "rev-vdW-DF2": -2.07, "HSE06": -2.1}, {"member": "15.8 per nm², or 1 for each (1×1) cell of the unreconstructed face", "r²SCAN+rVV10": -2.62, "RPBE": -2.6, "rev-vdW-DF2": -2.64, "HSE06": -2.69}, {"member": "19.8 per nm², or 5/4 for each (1×1) cell of the unreconstructed face", "r²SCAN+rVV10": -2.75, "RPBE": -2.72, "rev-vdW-DF2": -2.76, "HSE06": -2.81}, {"member": "23.7 per nm², or 3/2 for each (1×1) cell of the unreconstructed face", "r²SCAN+rVV10": -2.76, "RPBE": -2.73, "rev-vdW-DF2": -2.79, "HSE06": -2.81}], "agreement": {"margin": 0.03, "all methods": {"on_each_member's_sign": {"agree": 7, "disagree": 0}, "on_each_pair's_order": {"agree": 20, "disagree": 0, "too_close_to_tell": 1}}, "RPBE against r²SCAN+rVV10": {"on_each_member's_sign": {"agree": 7, "disagree": 0}, "on_each_pair's_order": {"agree": 20, "disagree": 0, "too_close_to_tell": 1}, "mean_difference": 0.0, "mean_absolute_difference_as_percent_of_the_mean_size": 1.3, "mean_absolute_difference_in_changes_between_members_as_percent_of_their_mean_size": 2.7}, "rev-vdW-DF2 against r²SCAN+rVV10": {"on_each_member's_sign": {"agree": 7, "disagree": 0}, "on_each_pair's_order": {"agree": 20, "disagree": 0, "too_close_to_tell": 1}, "mean_difference": -0.03, "mean_absolute_difference_as_percent_of_the_mean_size": 1.7, "mean_absolute_difference_in_changes_between_members_as_percent_of_their_mean_size": 1.6}, "HSE06 against r²SCAN+rVV10": {"on_each_member's_sign": {"agree": 7, "disagree": 0}, "on_each_pair's_order": {"agree": 20, "disagree": 0, "too_close_to_tell": 1}, "mean_difference": -0.0529, "mean_absolute_difference_as_percent_of_the_mean_size": 2.9, "mean_absolute_difference_in_changes_between_members_as_percent_of_their_mean_size": 2.0}}}, {"quantity": "the energy to take off CH(g), in eV", "methods_and_checks": ["r²SCAN+rVV10. Each value is one local removal from the lowest structure that a search found, with ligands from within 5 Å. What stays behind was only relaxed, so a value is an upper bound, and can jump by several eV between members with the atom that was within reach and how well its hole heals. All the methods share those structures, so their agreement doesn't make such a jump a trend in etching. None has been checked against a measurement. RPBE, rev-vdW-DF2 and HSE06 are single points on the r²SCAN+rVV10 structures and lattice, and of those only rev-vdW-DF2 has dispersion. The cell keeps the untreated lattice, so a modified layer can be strained. Energies have no zero-point, thermal or spin–orbit terms, and none is a barrier."], "members": [{"member": "2.0 per nm², or 1/8 for each (1×1) cell of the unreconstructed face", "note": "Bonds cut: 3 C–C. It had 1 of its 1 ligand already. Its own record lists a doubt.", "r²SCAN+rVV10": 10.11, "RPBE": 9.73, "rev-vdW-DF2": 10.5, "HSE06": 10.54}, {"member": "4.0 per nm², or 1/4 for each (1×1) cell of the unreconstructed face", "note": "Bonds cut: 3 C–C. It had 1 of its 1 ligand already. Its own record lists a doubt.", "r²SCAN+rVV10": 10.19, "RPBE": 9.82, "rev-vdW-DF2": 10.57, "HSE06": 10.65}, {"member": "7.9 per nm², or 1/2 for each (1×1) cell of the unreconstructed face", "note": "Bonds cut: 3 C–C. It had 1 of its 1 ligand already. Its own record lists a doubt.", "r²SCAN+rVV10": 10.15, "RPBE": 9.76, "rev-vdW-DF2": 10.5, "HSE06": 10.6}, {"member": "11.9 per nm², or 3/4 for each (1×1) cell of the unreconstructed face", "note": "Bonds cut: 3 C–C. It had 1 of its 1 ligand already.", "r²SCAN+rVV10": 10.52, "RPBE": 9.99, "rev-vdW-DF2": 10.73, "HSE06": 10.93}, {"member": "15.8 per nm², or 1 for each (1×1) cell of the unreconstructed face", "note": "Bonds cut: 3 C–C. It had 1 of its 1 ligand already.", "r²SCAN+rVV10": 10.75, "RPBE": 10.03, "rev-vdW-DF2": 10.8, "HSE06": 11.14}], "agreement": {"margin": 0.03, "all methods": {"on_each_member's_sign": {"agree": 5, "disagree": 0}, "on_each_pair's_order": {"agree": 9, "disagree": 0, "too_close_to_tell": 1}}, "RPBE against r²SCAN+rVV10": {"on_each_member's_sign": {"agree": 5, "disagree": 0}, "on_each_pair's_order": {"agree": 9, "disagree": 0, "too_close_to_tell": 1}, "mean_difference": -0.478, "mean_absolute_difference_as_percent_of_the_mean_size": 4.6, "mean_absolute_difference_in_changes_between_members_as_percent_of_their_mean_size": 51.5}, "rev-vdW-DF2 against r²SCAN+rVV10": {"on_each_member's_sign": {"agree": 5, "disagree": 0}, "on_each_pair's_order": {"agree": 9, "disagree": 0, "too_close_to_tell": 1}, "mean_difference": 0.276, "mean_absolute_difference_as_percent_of_the_mean_size": 2.7, "mean_absolute_difference_in_changes_between_members_as_percent_of_their_mean_size": 51.5}, "HSE06 against r²SCAN+rVV10": {"on_each_member's_sign": {"agree": 5, "disagree": 0}, "on_each_pair's_order": {"agree": 10, "disagree": 0}, "mean_difference": 0.428, "mean_absolute_difference_as_percent_of_the_mean_size": 4.1, "mean_absolute_difference_in_changes_between_members_as_percent_of_their_mean_size": 10.9}}}, {"quantity": "the energy to take off CH₂(g), in eV", "methods_and_checks": ["r²SCAN+rVV10. Each value is one local removal from the lowest structure that a search found, with ligands from within 5 Å. What stays behind was only relaxed, so a value is an upper bound, and can jump by several eV between members with the atom that was within reach and how well its hole heals. All the methods share those structures, so their agreement doesn't make such a jump a trend in etching. None has been checked against a measurement. RPBE, rev-vdW-DF2 and HSE06 are single points on the r²SCAN+rVV10 structures and lattice, and of those only rev-vdW-DF2 has dispersion. The cell keeps the untreated lattice, so a modified layer can be strained. Energies have no zero-point, thermal or spin–orbit terms, and none is a barrier."], "members": [{"member": "2.0 per nm², or 1/8 for each (1×1) cell of the unreconstructed face", "note": "Bonds cut: 3 C–C and 1 C–H. It had 1 of its 2 ligands, and took 1 from other atoms. Its own record lists a doubt.", "r²SCAN+rVV10": 10.15, "RPBE": 9.85, "rev-vdW-DF2": 10.71, "HSE06": 10.73}, {"member": "4.0 per nm², or 1/4 for each (1×1) cell of the unreconstructed face", "note": "Bonds cut: 3 C–C and 2 C–H. It had none of its 2 ligands, and took 2 from other atoms. Its own record lists a doubt.", "r²SCAN+rVV10": 10.08, "RPBE": 9.58, "rev-vdW-DF2": 10.38, "HSE06": 10.51}, {"member": "7.9 per nm², or 1/2 for each (1×1) cell of the unreconstructed face", "note": "Bonds cut: 3 C–C and 2 C–H. It had none of its 2 ligands, and took 2 from other atoms.", "r²SCAN+rVV10": 10.04, "RPBE": 9.52, "rev-vdW-DF2": 10.31, "HSE06": 10.45}, {"member": "11.9 per nm², or 3/4 for each (1×1) cell of the unreconstructed face", "note": "Bonds cut: 3 C–C and 2 C–H. It had none of its 2 ligands, and took 2 from other atoms.", "r²SCAN+rVV10": 9.91, "RPBE": 9.36, "rev-vdW-DF2": 10.17, "HSE06": 10.28}, {"member": "15.8 per nm², or 1 for each (1×1) cell of the unreconstructed face", "note": "Bonds cut: 3 C–C and 1 C–H. It had 1 of its 2 ligands, and took 1 from other atoms.", "r²SCAN+rVV10": 9.88, "RPBE": 9.41, "rev-vdW-DF2": 10.27, "HSE06": 10.32}, {"member": "19.8 per nm², or 5/4 for each (1×1) cell of the unreconstructed face", "note": "Bonds cut: 2 C–C. It had 2 of its 2 ligands already.", "r²SCAN+rVV10": 5.94, "RPBE": 5.06, "rev-vdW-DF2": 5.98, "HSE06": 6.2}, {"member": "23.7 per nm², or 3/2 for each (1×1) cell of the unreconstructed face", "note": "Bonds cut: 1 C–C and 1 C–H. It had 2 of its 2 ligands already.", "r²SCAN+rVV10": 4.29, "RPBE": 3.88, "rev-vdW-DF2": 4.5, "HSE06": 4.24}], "agreement": {"margin": 0.03, "all methods": {"on_each_member's_sign": {"agree": 7, "disagree": 0}, "on_each_pair's_order": {"agree": 20, "disagree": 0, "too_close_to_tell": 1}}, "RPBE against r²SCAN+rVV10": {"on_each_member's_sign": {"agree": 7, "disagree": 0}, "on_each_pair's_order": {"agree": 20, "disagree": 0, "too_close_to_tell": 1}, "mean_difference": -0.519, "mean_absolute_difference_as_percent_of_the_mean_size": 6.0, "mean_absolute_difference_in_changes_between_members_as_percent_of_their_mean_size": 8.0}, "rev-vdW-DF2 against r²SCAN+rVV10": {"on_each_member's_sign": {"agree": 7, "disagree": 0}, "on_each_pair's_order": {"agree": 20, "disagree": 0, "too_close_to_tell": 1}, "mean_difference": 0.29, "mean_absolute_difference_as_percent_of_the_mean_size": 3.4, "mean_absolute_difference_in_changes_between_members_as_percent_of_their_mean_size": 7.5}, "HSE06 against r²SCAN+rVV10": {"on_each_member's_sign": {"agree": 7, "disagree": 0}, "on_each_pair's_order": {"agree": 20, "disagree": 0, "too_close_to_tell": 1}, "mean_difference": 0.349, "mean_absolute_difference_as_percent_of_the_mean_size": 4.2, "mean_absolute_difference_in_changes_between_members_as_percent_of_their_mean_size": 8.9}}}, {"quantity": "the energy to take off CH₄(g), in eV", "methods_and_checks": ["r²SCAN+rVV10. Each value is one local removal from the lowest structure that a search found, with ligands from within 5 Å. What stays behind was only relaxed, so a value is an upper bound, and can jump by several eV between members with the atom that was within reach and how well its hole heals. All the methods share those structures, so their agreement doesn't make such a jump a trend in etching. None has been checked against a measurement. RPBE, rev-vdW-DF2 and HSE06 are single points on the r²SCAN+rVV10 structures and lattice, and of those only rev-vdW-DF2 has dispersion. The cell keeps the untreated lattice, so a modified layer can be strained. Energies have no zero-point, thermal or spin–orbit terms, and none is a barrier."], "members": [{"member": "4.0 per nm², or 1/4 for each (1×1) cell of the unreconstructed face", "note": "Bonds cut: 3 C–C and 4 C–H. It had none of its 4 ligands, and took 4 from other atoms. Its own record lists a doubt.", "r²SCAN+rVV10": 9.31, "RPBE": 8.59, "rev-vdW-DF2": 9.48, "HSE06": 9.77}, {"member": "7.9 per nm², or 1/2 for each (1×1) cell of the unreconstructed face", "note": "Bonds cut: 3 C–C and 4 C–H. It had none of its 4 ligands, and took 4 from other atoms.", "r²SCAN+rVV10": 9.46, "RPBE": 8.78, "rev-vdW-DF2": 9.72, "HSE06": 9.9}, {"member": "11.9 per nm², or 3/4 for each (1×1) cell of the unreconstructed face", "note": "Bonds cut: 3 C–C and 3 C–H. It had 1 of its 4 ligands, and took 3 from other atoms.", "r²SCAN+rVV10": 8.87, "RPBE": 7.9, "rev-vdW-DF2": 8.75, "HSE06": 9.15}, {"member": "15.8 per nm², or 1 for each (1×1) cell of the unreconstructed face", "note": "Bonds cut: 3 C–C and 3 C–H. It had 1 of its 4 ligands, and took 3 from other atoms.", "r²SCAN+rVV10": 8.74, "RPBE": 7.75, "rev-vdW-DF2": 8.61, "HSE06": 8.96}, {"member": "19.8 per nm², or 5/4 for each (1×1) cell of the unreconstructed face", "note": "Bonds cut: 2 C–C and 2 C–H. It had 2 of its 4 ligands, and took 2 from other atoms.", "r²SCAN+rVV10": 0.81, "RPBE": -0.6, "rev-vdW-DF2": 0.55, "HSE06": 0.77}, {"member": "23.7 per nm², or 3/2 for each (1×1) cell of the unreconstructed face", "note": "Bonds cut: 1 C–C and 1 C–H. It had 3 of its 4 ligands, and took 1 from other atoms.", "r²SCAN+rVV10": 3.11, "RPBE": 2.24, "rev-vdW-DF2": 2.92, "HSE06": 2.92}], "agreement": {"margin": 0.03, "all methods": {"on_each_member's_sign": {"agree": 5, "disagree": 1}, "on_each_pair's_order": {"agree": 15, "disagree": 0}}, "RPBE against r²SCAN+rVV10": {"on_each_member's_sign": {"agree": 5, "disagree": 1}, "on_each_pair's_order": {"agree": 15, "disagree": 0}, "mean_difference": -0.94, "mean_absolute_difference_as_percent_of_the_mean_size": 14.0, "mean_absolute_difference_in_changes_between_members_as_percent_of_their_mean_size": 7.4}, "rev-vdW-DF2 against r²SCAN+rVV10": {"on_each_member's_sign": {"agree": 6, "disagree": 0}, "on_each_pair's_order": {"agree": 15, "disagree": 0}, "mean_difference": -0.045, "mean_absolute_difference_as_percent_of_the_mean_size": 2.8, "mean_absolute_difference_in_changes_between_members_as_percent_of_their_mean_size": 6.0}, "HSE06 against r²SCAN+rVV10": {"on_each_member's_sign": {"agree": 6, "disagree": 0}, "on_each_pair's_order": {"agree": 15, "disagree": 0}, "mean_difference": 0.195, "mean_absolute_difference_as_percent_of_the_mean_size": 4.0, "mean_absolute_difference_in_changes_between_members_as_percent_of_their_mean_size": 7.7}}}]}